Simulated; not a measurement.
{"formula": "CaLaRh4", "space_group": "F-43m", "property": "electric field gradients and quadrupole couplings", "method": {"name": "r²SCAN", "program": "dft", "known_error": "In our tests on 74 crystals, 83 quadrupole couplings of various elements lay typically 10% from the measured ones, and within 25% four times in five, though small ones can be far off."}, "notes": ["The gradients are for atoms at rest. Vzz is the tensor's principal value of largest size."], "structure": {"cell": {"a": 7.592}, "sites": [["Ca", "4a", 0, 0, 0], ["La", "4c", 0.25, 0.25, 0.25], ["Rh", "16e", 0.6253, 0.6253, 0.6253]], "relaxed_in": "r²SCAN", "starting_structure": "a calculated one from the Alexandria database"}, "values": {"sites": {"Ca": {"Vzz_1e21_V_per_m2": 0.0}, "La": {"Vzz_1e21_V_per_m2": 0.0}, "Rh": {"Vzz_1e21_V_per_m2": -5.11, "asymmetry": 0.0, "Vzz_axis": "along ⟨111⟩"}}}, "ground_state": {"method": "r²SCAN", "program": "dft", "energy_above_hull_meV_per_atom": 0, "magnetic_order": "none"}, "notes_on_the_results": {"notes": ["Among the atoms of Rh, Vzz lies along 4 different directions.", "By Löwdin's projections, Rh's d orbitals hold 8.33 electrons, and dxy + dx²−y² − (dxz + dyz)/2 − dz² is +0.25, with z along the axis of Vzz. These counts move charge from anions to cations, so they compare only between sites with like neighbours, and to about 0.03 electron. A positive imbalance makes Vzz more positive, but uneven p orbitals, which aren't counted, often outweigh it."]}, "run_times": {"this_property": ["r²SCAN single point with electric field gradients, 2 runs (6 atoms): 16 s (12×12×12 k-mesh) and 26 s (15×15×15 k-mesh) on 4 vCPUs (AMD EPYC).", "r²SCAN single point (6 atoms, 9×9×9 k-mesh): 10 s on 4 vCPUs (AMD EPYC).", "Together these used 3.5 vCPU-minutes."]}}